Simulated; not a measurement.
{"formula": "AgAsF6", "space_group": "P-31c", "property": "band gap under pressure", "method": {"name": "r²SCAN, from cells of slightly less and more volume with the shape and atoms relaxed, at 0 K", "program": "dft", "known_error": "In our tests of r²SCAN on nine mostly stiff crystals without moments, the gap's dE/d ln V was on average 1.0 eV from the measured one and its dE/dP 7 meV per GPa, though a soft crystal's error per GPa can be many times that."}, "notes": ["The remaining notes are on the crystal's structure and ground state.", "r²SCAN puts Cu's and Ag's filled d levels too high, so such a compound's gap is typically 1 to 2 eV too narrow, and can close."], "caution": "Some of these results are doubtful; see the notes after them.", "values": {"gap_slope_with_pressure_meV_per_GPa": -33.0, "gap_slope_with_log_volume_eV": 0.54, "least_direct_gap_slope_with_log_volume_eV": 0.54, "hydrostatic_bulk_modulus_GPa": 16.3}, "structure": {"cell": {"a": 5.153, "c": 9.784}, "sites": [["Ag", "2c", "1/3", "2/3", 0.25], ["As", "2b", 0, 0, 0], ["F", "12i", 0.0349, 0.2918, 0.603]], "relaxed_in": "r²SCAN", "starting_structure": "a calculated one from the Alexandria database"}, "ground_state": {"method": "r²SCAN", "program": "dft", "energy_above_hull_meV_per_atom": 0, "band_gap_eV": 2.87, "magnetic_order": "none"}, "notes_on_the_results": {"notes": ["With 2% less and more volume (steps of 0.02 in ln V), and the shape and atoms relaxed, the pressure changes by +0.36 and −0.29 GPa, which is a bulk modulus of 16.3 GPa. Each 1% of volume changes a by 0.35% and c by 0.30%.", "The r²SCAN gap changes by −11 meV when squeezed and by +10 meV when stretched, so dE/d ln V is 0.54 eV and dE/dP is −33.0 meV per GPa.", "The gap stays direct, so the least direct gap has nearly the same slope.", "A slope of under 1 eV in the volume is within the method's error, so even its sign is unsure."]}, "run_times": {"this_property": ["r²SCAN relaxation in a fixed cell, 7 runs (16 atoms, 196 k-points): from 7 s (2 steps) to 14 s (4 steps) on 16 vCPUs (AMD EPYC), summing to 67 s.", "r²SCAN single point with band energies, 3 runs (16 atoms, 48 k-points, bands at 28 k-points): 9 to 10 s each on 4 vCPUs (AMD EPYC), summing to 29 s.", "Together these used 20 vCPU-minutes."]}}